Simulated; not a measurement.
{"formula": "Li4ZrRuO6", "space_group": "C2", "property": "a calculation that gave no result", "of": {"calculation": "a Mössbauer calculation", "settings": {"element": "Ru"}}, "method": {"name": "a Mössbauer calculation, for the crystal as relaxed in r²SCAN", "program": "dft"}, "notes": ["The remaining notes are on the crystal's structure and ground state.", "r²SCAN can choose the wrong magnetic order, or give one to a crystal that really has none."], "caution": "The crystal's structure or ground state is in some doubt; see the notes after the results.", "structure": {"cell": {"a": 5.201, "b": 9.023, "c": 5.179, "beta": 109.11}, "sites": [["Li", "2a", 0, 0, 0], ["Li", "2a", 0, 0.3145, 0], ["Li", "2a", 0, 0.6872, 0], ["Li", "2b", 0, 0.1666, 0.5], ["Zr", "2b", 0, 0.4977, 0.5], ["Ru", "2b", 0, 0.8347, 0.5], ["O", "4c", 0.2458, 0.8349, 0.2629], ["O", "4c", 0.2414, 0.9863, 0.7389], ["O", "4c", 0.2306, 0.6714, 0.7356]], "relaxed_in": "r²SCAN", "starting_structure": "a calculated one from the Open Quantum Materials Database"}, "ground_state": {"method": "r²SCAN", "program": "dft", "energy_above_hull_meV_per_atom": 34, "magnetic_order": "antiferromagnetic"}, "notes_on_the_results": {"notes": ["The electrons settled in another state when they were calculated again.", "The remaining notes are on the crystal's structure and ground state.", "Without a U, the gap in r²SCAN of a compound with moments on an open d shell can be several times too narrow.", "The ground state leaves out spin–orbit coupling, which is strong on Ru, and can change or remove the moments, and with them the order and any gap."]}, "run_times": {"this_calculation": ["r²SCAN single point with electric field gradients, 3 runs (24 atoms, 432 k-points, spin-polarised): 2.1 to 3.4 min each on 16 vCPUs (Intel Xeon), summing to 8.0 min."]}}